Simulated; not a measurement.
{"formula": "Na3Bi2Cl9", "space_group": "P321", "property": "orbital make-up of the electronic states", "method": {"name": "r²SCAN+rVV10, with Löwdin's projections of the states", "program": "our DFT code", "known_error": "In our tests on 61 crystals, our DFT code and VASP agreed within 0.05 eV on a centre and 1 point on a share nine times in ten, but another choice of orbitals often changes a share by 10 to 60% of itself, and typically moves a centre by 0.1 eV, or by 0.3 for an early metal's d and 0.7 for a metal's p."}, "notes": ["Our DFT code projects the states on free atoms' orbitals, made orthogonal by Löwdin's method, and our own script averages over energy, so counts and shares are approximate.", "A shell's centre is the mean energy of the middle 80% of its filled states, over all its element's atoms, and its marks are the means around their 10% and 90% points. Its count includes its share of the bonds, so a formally empty shell has one too.", "Energies are from the valence-band top, and states are counted down to −17 eV. A shell may have gaps between its marks, so its centre is a mean and needn't be a level. Weight in a distant band can pull a mark far out, and the centre too.", "The shares of the highest filled and the lowest empty state are means over any states that are degenerate with them. Those within 0.3 eV can differ, since a flatter band nearby can outweigh that state.", "The rest of the states lies in shells that aren't named, such as most elements' outer s, or in no orbital, as between the atoms. Most metals' empty p shells aren't projected on, so their neighbours' counts and shares take in part of that weight.", "These states are calculated without spin–orbit coupling, which would split Bi 6p.", "The remaining notes are on the crystal's structure and ground state.", "Without spin–orbit coupling, the gap in r²SCAN+rVV10 of a compound of Pb, Bi or Po can be far wider than the real one, as it is in PbTe and Bi₂Te₃.", "With spin–orbit coupling a gap in r²SCAN+rVV10 is usually too narrow, so it needn't be nearer the real one than the gap without."], "structure": {"cell": {"a": 7.028, "c": 9.875}, "sites": [["Na", "1a", 0, 0, 0], ["Na", "2d", "1/3", "2/3", 0.4445], ["Bi", "2d", "1/3", "2/3", 0.825], ["Cl", "3e", 0.3666, 0, 0], ["Cl", "6g", 0.0441, 0.6896, 0.6716]], "relaxed_in": "r²SCAN+rVV10", "starting_structure": "a guess, made by putting other elements into another crystal's structure, and relaxing or resizing it with learned potentials"}, "values": {"filled_shells": {"Bi 6s": {"electrons_per_atom": 2.0, "centre_eV": -9.07, "lower_mark_eV": -13.5, "upper_mark_eV": -1.5}, "Bi 6p": {"electrons_per_atom": 1.8, "centre_eV": null, "lower_mark_eV": null, "upper_mark_eV": -2.7}, "Cl 3p": {"electrons_per_atom": 5.6, "centre_eV": -1.88, "lower_mark_eV": -3.5, "upper_mark_eV": -1.0}}, "shares_within_0.3_eV_of_the_valence_band_top_percent": {"Cl 3p": 81, "Bi 6s": 17, "Bi 6p": 1, "the rest": 1}, "shares_within_0.3_eV_of_the_conduction_band_bottom_percent": {"Bi 6p": 66, "Cl 3p": 21, "the rest": 13}, "shares_of_the_highest_filled_state_percent": {"Cl 3p": 81, "Bi 6s": 18, "the rest": 1}, "shares_of_the_lowest_empty_state_percent": {"Bi 6p": 70, "Cl 3p": 20, "the rest": 11}}, "ground_state": {"method": "r²SCAN+rVV10", "program": "our DFT code", "energy_above_hull_meV_per_atom": 74, "magnetic_order": "none"}, "notes_on_the_results": {"notes": ["Part of Bi 6p lies far down, among the s bands, which pull its lower mark down to −14.3 eV, and can pull its centre too, which comes out at −4.94 eV, so neither is given as a value."]}, "run_times": {"this_property": ["Our DFT code, r²SCAN+rVV10 single point with density of states (14 atoms, 48 k-points, 486-point k-mesh for the density of states): 16 s on 16 vCPUs (AMD EPYC)."]}}